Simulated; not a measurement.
{"formula": "Rb3ScCl6", "space_group": "Fm-3m", "property": "electronic permittivity and Born charges", "method": {"name": "HSE06 perturbation theory, with the ions held, on the structure from r²SCAN+rVV10", "program": "dft", "known_error": "In our tests of HSE06 on 19 crystals without moments, the electronic permittivity was typically 2% from the measured one, and at worst 35% too low."}, "notes": ["The indices and the reflectance, at normal incidence, hold well below the gap and above the vibrations, and the polarisability is by Clausius and Mossotti's relation.", "Tensors have x along a and y in the plane of a and b, and a Born tensor is that of the atom at its site's listed position, with a row for each direction of the field. An element's sites are numbered in the structure's order.", "The remaining notes are on the crystal's structure and ground state.", "A real form can lie above another if it is made at high pressure or temperature. DFT can also misrank two forms, as r²SCAN puts rutile above anatase, and hcp Co above bcc.", "The gap of a halide in r²SCAN+rVV10 is typically 25 to 35% too narrow, by our tests."], "caution": "Some of these results are doubtful; see the notes after them.", "values": {"electronic_permittivity": 2.45, "refractive_index": 1.56, "principal_refractive_indices": [1.564, 1.564, 1.564], "birefringence": 0.0, "reflectance_below_the_gap": 0.048, "electronic_polarisability_Å3_per_formula_unit": 25.6, "electronic_permittivity_tensor": [[2.45, 0, 0], [0, 2.45, 0], [0, 0, 2.45]], "born_charges_e": [{"site": "Rb1", "mean": 1.28}, {"site": "Rb2", "mean": 1.27}, {"site": "Sc", "mean": 3.35}, {"site": "Cl", "mean": -1.19, "tensor": [[-1.97, 0, 0], [0, -0.8, 0], [0, 0, -0.8]]}]}, "structure": {"cell": {"a": 10.97}, "sites": [["Rb", "4a", 0, 0, 0], ["Rb", "8c", 0.25, 0.25, 0.25], ["Sc", "4b", 0.5, 0.5, 0.5], ["Cl", "24e", 0.2748, 0, 0]], "relaxed_in": "r²SCAN+rVV10", "starting_structure": "a measured one from the Crystallography Open Database"}, "ground_state": {"method": "r²SCAN+rVV10", "program": "dft", "energy_above_hull_meV_per_atom": 77, "magnetic_order": "none"}, "notes_on_the_results": {"notes": ["The structure's stability wasn't tested in HSE06. In r²SCAN+rVV10 a vibration at Γ is imaginary, at 61i cm⁻¹.", "The remaining notes are on the crystal's structure and ground state.", "Its volume ends 8% larger than in the measured structure from which it began, which is beyond the usual error.", "The crystal lies 77 meV per atom above another structure of this formula, one built by analogy with a form of K₃ScCl₆, in space group P2_1/c."]}, "run_times": {"this_property": ["HSE06 single point (10 atoms, 2×2×2 k-mesh): 7 s on 16 vCPUs (Intel Xeon).", "HSE06 DFPT permittivity and Born charges with their ground state (10 atoms, 2×2×2 k-mesh, further k-points of its own for the field's response): 29 s on 16 vCPUs (Intel Xeon).", "Together these used 9.6 vCPU-minutes."]}}